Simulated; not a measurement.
{"formula": "GaSnO(BO3)", "space_group": "Pnma", "property": "lattice thermal conductivity", "of": {"temperature_K": 600}, "method": {"name": "the phonons' Boltzmann equation with three-phonon, four-phonon and isotope scattering, and wave-like tunnelling between branches, on forces from r²SCAN", "program": "The DFT code, phono3py 4.13 and FourPhonon 1.3, with our own scripts for the force constants", "known_error": "In our test of r²SCAN near 300 K on 7 crystals with such strongly damped phonons, it was typically a factor of 1.4 from the measured value, and mostly too low."}, "notes": ["The crystal is taken as perfectly ordered, and any mixing of its elements on one kind of site, as in a solid solution, would usually lower the conductivity, and greatly if their masses differ widely.", "The conductivity is a mean over directions, for the perfect lattice as it is at 0 K, whether or not that survives to this temperature.", "The force constants were fitted to the forces in 50 randomly displaced supercells, with Born charges found by perturbation theory with r²SCAN.", "The strongest bonds set the cubic forces' share, which says little of a loosely held atom.", "The carriers' medians are weighted by the heat that each mode carries, and that of the free path needn't be the product of the other two. These medians follow whichever modes still carry the heat, so more scattering can raise them.", "Branches are counted from the lowest at each wavevector.", "The phonons' mesh has 175 wavevectors, and a listed mode's share of the heat is that of all its equivalent wavevectors together. The modes nearest Γ also stand for the longer waves that the mesh misses, so their shares, and those of the lowest frequencies, depend on the mesh.", "Tunnelling between branches is in the conductivity, and is left out of the shares of the heat and of the medians.", "Wavevectors q are in the reciprocal axes of the conventional cell.", "The values leave out spin–orbit coupling.", "The remaining notes are on the crystal's structure and ground state.", "The gap in r²SCAN is typically 20 to 30% too narrow, by our tests."], "caution": "Some of these results are doubtful; see the notes after them.", "structure": {"cell": {"a": 7.317, "b": 5.842, "c": 7.918}, "sites": [["Ga", "4a", 0, 0, 0], ["Sn", "4c", 0.0953, 0.25, 0.3589], ["B", "4c", 0.278, 0.25, 0.7699], ["O", "4c", 0.1655, 0.25, 0.908], ["O", "4c", 0.4018, 0.25, 0.3738], ["O", "8d", 0.1637, 0.5456, 0.2001]], "relaxed_in": "r²SCAN", "starting_structure": "a guess, made by putting other elements into another crystal's structure, and relaxing or resizing it with learned potentials"}, "values": {"conductivity_W_per_m_K": 2.7, "conductivity_by_axis_W_per_m_K": {"a": 2.2, "b": 3.8, "c": 2.1}, "isotopically_pure_conductivity_W_per_m_K": 2.8, "conductivity_in_100_nm_grains_W_per_m_K": 2.1, "conductivity_by_axis_within_one_100_nm_grain_W_per_m_K": {"a": 1.7, "b": 3.0, "c": 1.7}, "frequency_below_which_heat_is_carried_in_100_nm_grains_cm-1": {"50%": 63, "90%": 263}, "percent_of_heat_by_the_lowest_three_branches_in_100_nm_grains": 71, "lattice_thermal_diffusivity_mm2_per_s": 0.91, "isochoric_heat_capacity_MJ_per_m3_K": 2.99, "heat_carriers": {"median_free_path_nm": 22, "median_speed_km_per_s": 3.0, "median_lifetime_ps": 7.3, "percent_of_heat_capacity_that_carries_half_the_heat": 0.45}, "frequency_below_which_heat_is_carried_cm-1": {"50%": 54, "90%": 208}, "percent_of_heat_by_frequency_cm-1": {"0 to 50": 40, "50 to 100": 42, "100 to 150": 6, "150 to 200": 2, "200 to 250": 2, "250 to 300": 3, "300 to 350": 1, "over 350": 4}, "percent_of_heat_by_branch": {"1": 34, "2": 20, "3": 24, "4": 2, "5": 1, "6": 1, "7 to 84": 18}, "modes_that_carry_the_most_heat": [{"branch": 3, "at": "q = (0, 1/7, 0)", "equivalent_wavevectors": 2, "frequency_cm-1": 54, "speed_km_per_s": 5.8, "lifetime_ps": 17, "percent_of_heat": 5.8}, {"branch": 1, "at": "q = (1/5, 1/7, 1/5)", "equivalent_wavevectors": 8, "frequency_cm-1": 39, "speed_km_per_s": 3.0, "lifetime_ps": 14, "percent_of_heat": 4.3}, {"branch": 3, "at": "q = (1/5, 1/7, 0)", "equivalent_wavevectors": 4, "frequency_cm-1": 66, "speed_km_per_s": 4.5, "lifetime_ps": 9.4, "percent_of_heat": 3.7}, {"branch": 1, "at": "q = (0, 1/7, 1/5)", "equivalent_wavevectors": 4, "frequency_cm-1": 35, "speed_km_per_s": 2.9, "lifetime_ps": 22, "percent_of_heat": 3.5}, {"branch": 1, "at": "q = (1/5, 0, 0)", "equivalent_wavevectors": 2, "frequency_cm-1": 32, "speed_km_per_s": 3.4, "lifetime_ps": 25, "percent_of_heat": 3.5}, {"branch": 3, "at": "q = (0, 0, 1/5)", "equivalent_wavevectors": 2, "frequency_cm-1": 40, "speed_km_per_s": 4.5, "lifetime_ps": 16, "percent_of_heat": 3.4}, {"branch": 3, "at": "q = (0, 1/7, 1/5)", "equivalent_wavevectors": 4, "frequency_cm-1": 68, "speed_km_per_s": 4.7, "lifetime_ps": 7.3, "percent_of_heat": 3.0}, {"branch": 1, "at": "q = (0, 1/7, 0)", "equivalent_wavevectors": 2, "frequency_cm-1": 29, "speed_km_per_s": 3.3, "lifetime_ps": 24, "percent_of_heat": 2.9}], "heat_capacity_weighted_anharmonic_linewidth_percent_of_frequency": 4.1, "cubic_forces_at_classical_thermal_displacements_percent_of_harmonic": 19, "four_phonon_percent_of_heat_carrying_phonons_scattering": 10, "tunnelling_percent_of_conductivity": 16}, "ground_state": {"method": "r²SCAN", "program": "dft", "energy_above_hull_meV_per_atom": 0, "magnetic_order": "none"}, "notes_on_the_results": {"notes": ["The conductivity would be 10% higher without four-phonon scattering, and unchanged in the relaxation-time approximation.", "Our own correction for the longest sound waves, which phono3py's mesh samples poorly, gives 17% of the conductivity.", "The grains' walls are taken to scatter every phonon. The conductivity in grains includes 0.44 W/(m K) of tunnelling, which was calculated again with the walls' scattering added to the modes' widths. The values by axis within one grain include tunnelling.", "Tunnelling isn't calculated again for the mean values without four-phonon scattering and with one isotope of each element, but is held at 0.44 W/(m K).", "By the fitted force constants, the lowest optical mode at Γ is 84 cm⁻¹, moving the atoms mostly along a, with 93% of its kinetic energy on Sn; and the lowest mode of the waves that double the cell, at q = (1/2, 0, 1/2), is 50 cm⁻¹, with 43% of its kinetic energy on Sn, 34% on Ga and 21% on O. A mode can be low because its atoms are heavy, so these shares needn't show which atom is held most loosely.", "At 600 K its phonons are strongly damped. Heat then also shifts their frequencies, which is left out, and can change the value by a third or more.", "A separate calculation of its harmonic spectrum, by frozen waves, found no imaginary mode at its own wavevectors."]}, "run_times": {"this_property": ["Drawing of randomly displaced supercells: 3 s on 4 vCPUs (Intel Xeon).", "r²SCAN single point, 54 runs: from 8 s (140 atoms, 2 k-points) to 50 s (140 atoms, 2×2×2 k-mesh) on 16 vCPUs, summing to 17 min.", "r²SCAN DFPT permittivity and Born charges with their ground state (28 atoms, 36 k-points, further k-points of its own for the field's response): 17 s on 16 vCPUs (AMD EPYC).", "phono3py and FourPhonon, phonon Boltzmann transport with three-phonon scattering and randomly sampled four-phonon processes, after a fit of force constants to given forces (28 atoms, 175 three-phonon q-points): 4.7 min on 16 vCPUs (Intel Xeon).", "Together these used 5.8 vCPU-hours."]}}